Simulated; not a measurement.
{"formula": "V4AuGaC2", "space_group": "P-6m2", "property": "orbital make-up of the electronic states", "method": {"name": "r²SCAN, with Löwdin's projections of the states", "program": "our DFT code", "known_error": "In our tests on 61 crystals, our DFT code and VASP agreed within 0.05 eV on a centre and 1 point on a share nine times in ten, but another choice of orbitals often changes a share by 10 to 60% of itself, and typically moves a centre by 0.1 eV, or by 0.3 for an early metal's d and 0.7 for a metal's p."}, "notes": ["Our DFT code projects the states on free atoms' orbitals, made orthogonal by Löwdin's method, and our own script averages over energy, so counts and shares are approximate.", "A shell's centre is the mean energy of the middle 80% of its filled states, over all its element's atoms, and its marks are the means around their 10% and 90% points. Its count includes its share of the bonds, so a formally empty shell has one too.", "Energies are from the Fermi level, and states are counted down to −12 eV, or −17 for V 3d, Ga 4s, Ga 4p and C 2p. A shell may have gaps between its marks, so its centre is a mean and needn't be a level. Weight in a distant band can pull a mark far out, and the centre too.", "Densities of states are of both spins, and are converged to about 5%, except beside narrow peaks and in dips. Those at the Fermi level are averaged over about 0.1 eV, so beside a steep edge they take in its tail.", "The rest of the states lies in shells that aren't named, such as most elements' outer s, or in no orbital, as between the atoms. Most metals' empty p shells aren't projected on, so their neighbours' counts and shares take in part of that weight.", "These states are calculated without spin–orbit coupling, which would split Au 5d."], "structure": {"cell": {"a": 2.928, "c": 13.006}, "sites": [["V", "2g", 0, 0, 0.3385], ["V", "2h", "1/3", "2/3", 0.1724], ["Au", "1a", 0, 0, 0], ["Ga", "1d", "1/3", "2/3", 0.5], ["C", "2i", "2/3", "1/3", 0.2542]], "relaxed_in": "r²SCAN", "starting_structure": "a calculated one from the Open Quantum Materials Database"}, "values": {"filled_shells": {"V 3d": {"electrons_per_atom": 3.9, "centre_eV": -2.64, "lower_mark_eV": -6.6, "upper_mark_eV": -0.4}, "Au 5d": {"electrons_per_atom": 9.6, "centre_eV": -5.07, "lower_mark_eV": -6.5, "upper_mark_eV": -3.1}, "Ga 4s": {"electrons_per_atom": 1.2, "centre_eV": -6.6, "lower_mark_eV": -9.7, "upper_mark_eV": -3.2}, "Ga 4p": {"electrons_per_atom": 2.3, "centre_eV": -3.49, "lower_mark_eV": null, "upper_mark_eV": -1.5}, "C 2p": {"electrons_per_atom": 3.3, "centre_eV": -4.68, "lower_mark_eV": -6.3, "upper_mark_eV": -3.5}}, "states_at_the_fermi_level_per_eV_per_atom": 0.47, "mean_states_per_eV_per_atom_in_ranges_from_the_fermi_level": {"−1.5 to 0 eV": 0.57, "−0.3 to 0 eV": 0.52, "0 to 0.3 eV": 0.49, "0 to 1.5 eV": 0.83}, "shares_at_the_fermi_level_percent": {"V 3d": 88, "Au 5d": 4, "Ga 4p": 2, "C 2p": 2, "the rest": 5}, "states_at_the_fermi_level_per_eV_per_atom_of_its_element": {"V 3d": 0.81, "Au 5d": 0.13, "Ga 4s": 0.004, "Ga 4p": 0.081, "C 2p": 0.033}}, "ground_state": {"method": "r²SCAN", "program": "our DFT code", "energy_above_hull_meV_per_atom": 1, "magnetic_order": "none"}, "notes_on_the_results": {"notes": ["Part of Ga 4p lies far down, among the s bands, which pull its lower mark down to −8.2 eV, so that isn't given as a value.", "Within 1.5 eV of the Fermi level the density of states, per eV and atom and averaged over about 0.1 eV, is highest (1.49) at the upper end of that range. Within 1.5 eV of the Fermi level it is lowest (0.45) at −0.45 eV."]}, "run_times": {"this_property": ["Our DFT code, r²SCAN single point with density of states (8 atoms, 588 k-points, 3,380-point k-mesh for the density of states): 48 s on 4 vCPUs (AMD EPYC)."]}}